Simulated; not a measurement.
{"material": "amorphous Ti₃₉Al₃₇Hf₂₄ oxide", "family": "amorphous high-κ oxides", "design": {"base": "Hf", "second": "Al", "second_percent": 37, "third": "Ti", "third_percent": 39, "fourth": null, "fourth_percent": 0, "nitrogen": 0}, "nominal_atomic_percent": {"Al": 13.14, "Hf": 8.53, "O": 64.48, "Ti": 13.85}, "method": "One cell of this glass, which learned potentials quenched from the melt and DFT then relaxed. One cell's values scatter about the glass's. Springs kept the hot anions from pairing. So fast a quench leaves more disorder than a real glass has, and the composition may really crystallise or unmix. VASP then calculated the cells in r²SCAN+rVV10 at one k-point, without spin. A cell counts as relaxed if no force is over 0.15 eV/Å. A learned potential proposes how the ions follow a strain or a field, and directions in which it slides are pinned. That can leave one cell's modulus a fifth too high. The moduli are Voigt's averages, an upper bound. Neighbours are counted within 1.32 times the cation's usual distance to its three nearest anions, and their means are over the cations. The mean bond length averages each kind of bond's median. The formation energy is from the elements' crystals and molecules, whose runs had their own cutoff and k-meshes, with no correction. The electrons' responses are plain r²SCAN's. The spectrum is of independent electrons on a finer mesh, with the empty bands raised by HSE06's shift. Tauc's line is fitted where α is 30,000 to 200,000 per cm, and no gap is given where it ends well below the cells' lowest transitions. The index is at 633 nm, from ε∞ in a finite field, with that spectrum's dispersion.", "check_against_measurements": {"summary": "Against measurements on dense films and bulk glasses of oxides and oxynitrides, this method's mean error, and its root-mean-square error in a change, were: density 1% low and 5% (45 cases); Young's modulus 18% low and 21% (29 cases); index 1% high and 3% (34 cases); dielectric constant κ 3% low and 37% (76 cases); Tauc gap 13% low and 23% (31 cases, and 1 with no value). Over amorphous materials of all sorts, they were 1% high and 2% for 50 bond lengths, and 1% high and 13% for 53 coordination numbers. No formation energy or thermal conductivity was compared.", "properties": {"density": {"bar": "met", "least_change_taken_as_resolved": "12%"}, "Young's modulus": {"bar": "missed, with an error in a change of 21% (23% among films), against a bar of 11% and 64% for predicting no change", "least_change_taken_as_resolved": "26%"}, "refractive index": {"bar": "missed, with an error in a change of 4.1% among films, against a bar of 3.5% and 19% for predicting no change", "least_change_taken_as_resolved": "7%"}, "dielectric constant κ": {"bar": "missed, with an error in a change of 37% (45% among films), against a bar of 15% and 90% for predicting no change", "least_change_taken_as_resolved": "57%"}, "Tauc gap": {"bar": "missed, with an error in a change of 23%, against a bar of 9% and 39% for predicting no change", "least_change_taken_as_resolved": "26%"}, "mean bond length": {"bar": "missed, with an error in a change of 2.7% among films, against a bar of 2% and 22% for predicting no change", "least_change_taken_as_resolved": "4%"}, "mean coordination number": {"bar": "missed, with an error in a change of 13% (15% among films), against a bar of 10% and 69% for predicting no change", "least_change_taken_as_resolved": "17%"}}}, "atoms_in_the_cell": {"Al": 14, "Hf": 9, "O": 67, "Ti": 14}, "density_g_per_cm3": 5.203, "youngs_modulus_gpa": 131.626, "mean_coordination": 5.351, "mean_bond_length_angstrom": 1.939, "formation_energy_ev_per_atom": -3.36, "static_dielectric_constant": 16.723, "refractive_index": 2.065, "tauc_gap_ev": 4.233, "bulk_modulus_gpa": 119.239, "shear_modulus_gpa": 50.009, "electronic_dielectric_constant": 4.099, "hse06_gap_between_levels_at_gamma_ev": 3.896, "failures": [], "structure_from_the_learned_potential": {"cubic_cell_side_angstrom": 10.601, "positions_angstrom": {"Al": [[5.085, 0.523, 9.32], [9.891, 2.621, 4.486], [2.924, 2.106, 6.993], [1.389, 4.94, 1.123], [3.309, 3.132, 9.994], [4.06, 8.559, 7.932], [6.982, 6.55, 3.217], [1.824, 10.224, 6.12], [0.306, 8.48, 0.868], [8.229, 8.623, 8.353], [5.237, 0.436, 6.241], [4.38, 5.177, 1.663], [6.441, 8.195, 5.818], [0.242, 2.727, 0.295]], "Hf": [[10.345, 5.69, 3.9], [2.074, 4.797, 6.942], [10.039, 9.434, 4.276], [5.893, 8.099, 0.295], [8.948, 6.009, 0.985], [6.211, 3.294, 3.816], [1.791, 0.185, 9.499], [8.706, 0.381, 6.598], [3.55, 8.497, 2.731]], "O": [[3.301, 7.332, 4.266], [4.659, 2.093, 6.895], [6.387, 6.634, 4.928], [0.026, 9.878, 10.268], [0.169, 9.534, 2.382], [2.726, 9.103, 9.209], [8.321, 10.532, 4.704], [9.246, 5.866, 9.488], [1.579, 9.287, 4.569], [4.49, 7.542, 9.458], [7.749, 8.308, 3.743], [8.279, 2.626, 3.626], [0.005, 1.724, 9.407], [4.267, 6.988, 1.295], [2.235, 2.082, 3.158], [7.763, 0.015, 2.088], [0.886, 7.378, 10.037], [4.896, 10.175, 7.805], [0.161, 4.674, 7.748], [7.007, 6.899, 1.449], [7.703, 8.964, 6.739], [6.426, 3.93, 5.74], [10.267, 4.306, 0.701], [2.045, 3.095, 5.79], [10.544, 10.112, 6.209], [3.541, 1.331, 9.713], [5.659, 9.624, 5.129], [7.985, 3.378, 8.156], [8.477, 10.402, 8.671], [1.628, 6.729, 7.305], [1.591, 5.499, 4.967], [8.079, 1.908, 0.075], [7.183, 7.523, 9.281], [4.654, 3.897, 0.357], [6.855, 1.241, 6.658], [5.836, 4.808, 8.113], [5.281, 7.495, 6.997], [2.829, 3.448, 8.288], [9.534, 2.213, 6.256], [7.329, 4.735, 10.571], [5.699, 1.213, 3.924], [9.465, 4.383, 5.193], [0.455, 3.713, 3.48], [3.151, 10.461, 2.811], [1.881, 3.277, 0.396], [8.158, 5.737, 7.127], [5.899, 2.131, 9.215], [10.095, 1.531, 1.415], [3.908, 5.233, 6.185], [9.28, 7.888, 0.827], [6.531, 2.64, 1.822], [2.535, 5.605, 10.464], [1.753, 0.729, 0.81], [5.732, 5.076, 2.864], [1.909, 0.764, 7.527], [9.826, 8.043, 8.027], [10.592, 1.008, 3.94], [0.388, 6.216, 2.028], [8.517, 5.65, 3.025], [5.487, 8.981, 2.388], [10.538, 7.478, 4.82], [4.174, 3.188, 4.016], [5.812, 9.987, 10.4], [2.803, 8.781, 6.622], [2.156, 8.368, 1.265], [2.772, 4.849, 2.4], [3.347, 0.634, 5.485]], "Ti": [[6.3, 2.935, 7.421], [3.82, 1.262, 3.812], [6.509, 3.155, 0.07], [5.551, 5.66, 6.416], [0.114, 6.677, 8.552], [1.172, 0.591, 2.457], [2.834, 7.371, 10.39], [1.92, 7.563, 5.408], [9.234, 4.075, 6.96], [6.805, 9.838, 3.518], [9.362, 0.602, 10.075], [8.257, 1.688, 1.997], [2.296, 3.816, 3.937], [7.519, 5.644, 8.788]]}}, "structure_relaxed_by_dft": {"cubic_cell_side_angstrom": 10.594, "positions_angstrom": {"Al": [[5.089, 0.518, 9.309], [9.886, 2.62, 4.483], [2.927, 2.084, 6.957], [1.399, 4.946, 1.092], [3.365, 3.129, 9.974], [4.036, 8.581, 7.929], [6.992, 6.548, 3.22], [1.815, 10.212, 6.084], [0.275, 8.5, 0.841], [8.228, 8.627, 8.372], [5.256, 0.455, 6.188], [4.387, 5.199, 1.68], [6.415, 8.189, 5.864], [0.384, 2.624, 0.408]], "Hf": [[10.338, 5.664, 3.898], [2.074, 4.773, 6.949], [10.015, 9.376, 4.257], [5.89, 8.089, 0.31], [8.968, 5.957, 0.985], [6.207, 3.307, 3.82], [1.777, 0.224, 9.494], [8.719, 0.361, 6.593], [3.519, 8.496, 2.74]], "O": [[3.305, 7.302, 4.261], [4.664, 2.098, 6.838], [6.406, 6.657, 4.944], [0.029, 9.9, 10.262], [0.131, 9.534, 2.365], [2.697, 9.121, 9.192], [8.323, 10.503, 4.698], [9.266, 5.85, 9.489], [1.595, 9.27, 4.505], [4.48, 7.581, 9.461], [7.82, 8.289, 3.691], [8.263, 2.613, 3.63], [0.01, 1.746, 9.427], [4.24, 6.998, 1.304], [2.243, 2.086, 3.146], [7.701, 0.009, 2.093], [0.864, 7.418, 10.021], [4.887, 10.193, 7.777], [0.175, 4.662, 7.755], [6.99, 6.857, 1.441], [7.696, 8.955, 6.752], [6.428, 3.941, 5.741], [10.3, 4.227, 0.728], [2.044, 3.087, 5.778], [10.546, 10.079, 6.174], [3.543, 1.307, 9.757], [5.661, 9.599, 5.126], [7.985, 3.351, 8.15], [8.489, 10.401, 8.666], [1.642, 6.716, 7.303], [1.595, 5.485, 4.978], [8.005, 1.886, 0.064], [7.185, 7.515, 9.281], [4.667, 3.947, 0.353], [6.873, 1.24, 6.652], [5.846, 4.813, 8.115], [5.245, 7.491, 7.01], [2.86, 3.412, 8.271], [9.553, 2.189, 6.249], [7.361, 4.715, 10.562], [5.69, 1.224, 4.008], [9.466, 4.367, 5.205], [0.459, 3.699, 3.486], [3.146, 10.481, 2.748], [1.966, 3.335, 0.386], [8.173, 5.72, 7.132], [5.847, 2.154, 9.191], [9.991, 1.512, 1.442], [3.91, 5.21, 6.191], [9.263, 7.852, 0.816], [6.481, 2.652, 1.829], [2.499, 5.653, 10.405], [1.611, 0.934, 0.804], [5.72, 5.092, 2.895], [1.906, 0.751, 7.519], [9.82, 8.044, 8.021], [0.024, 1.005, 3.953], [0.386, 6.19, 2.027], [8.509, 5.616, 3.032], [5.473, 8.95, 2.413], [10.542, 7.454, 4.825], [4.169, 3.195, 3.995], [5.826, 9.982, 10.387], [2.79, 8.777, 6.599], [2.13, 8.407, 1.261], [2.768, 4.869, 2.393], [3.325, 0.625, 5.456]], "Ti": [[6.3, 2.92, 7.397], [3.814, 1.265, 3.789], [6.5, 3.16, 0.061], [5.548, 5.659, 6.425], [0.124, 6.678, 8.544], [1.157, 0.575, 2.492], [2.814, 7.405, 10.376], [1.922, 7.533, 5.404], [9.248, 4.04, 6.973], [6.819, 9.793, 3.521], [9.345, 0.647, 10.074], [8.19, 1.687, 1.996], [2.308, 3.824, 3.927], [7.533, 5.647, 8.788]]}}, "run_times": ["melt and quench on the learned potential PET-MAD-S 1.6 (with VASP's single points, to correct its pressure), 6 runs (96 to 104 atoms): 5,062 to 10,823 s each on 4 vCPUs (AMD EPYC).", "r²SCAN+rVV10 relaxation in VASP, 6 runs (96 to 104 atoms): 272 to 1,405 s each on 16 vCPUs (AMD EPYC, Intel Xeon).", "r²SCAN response to a field in VASP, 4 runs (96 to 104 atoms): 709 to 2,254 s each on 16 vCPUs (AMD EPYC, Intel Xeon).", "r²SCAN+rVV10 force constants in VASP, 4 runs (96 to 104 atoms): 681 to 1,100 s each on 16 vCPUs (AMD EPYC, Intel Xeon).", "r²SCAN+rVV10 elastic constants in VASP, 5 runs (96 to 104 atoms): 981 to 4,061 s each on 16 vCPUs (AMD EPYC, Intel Xeon).", "HSE06 levels in VASP, 4 runs (96 to 104 atoms): 156 to 373 s each on 16 vCPUs (AMD EPYC, Intel Xeon).", "r²SCAN optical spectrum in VASP, 4 runs (96 to 104 atoms): 598 to 1,093 s each on 16 vCPUs (AMD EPYC).", "r²SCAN+rVV10 elastic constants in VASP, with no result: 1,167 s on 16 vCPUs (AMD EPYC)."]}